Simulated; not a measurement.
{"formula": "Ca3Ir2B", "space_group": "C2/c", "property": "optical response and colour of a metal", "method": {"name": "r²SCAN", "program": "dft", "known_error": "In our tests on 21 metals, its reflectance near 633 nm missed the measured one by 4 percentage points in the median, but by 19 to 28 in copper, TiN and AuAl₂, and in an earlier test by 38 in VN."}, "notes": ["The spectrum is that of independent particles, without local fields or spin–orbit coupling. The free electrons' damping isn't calculated, but taken as 0.1 eV. The transitions between bands are smeared by 0.1 eV, and their lifetimes, which would smooth peaks and dips, are left out.", "The lowest plasmon is taken as the first energy at which ε₁ rises through zero with an ε₂ under 2, or under 5 if that zero is sharp. The strongest peak of energy loss can lie far higher. Over 8 eV ε₁ often grazes zero, so the plasmon can be many eV wide, and another zero could have counted. Its energy hasn't been tested against measurement."], "structure": {"cell": {"a": 9.303, "b": 8.406, "c": 6.909, "beta": 103.42}, "sites": [["Ca", "4e", 0, 0.1196, 0.25], ["Ca", "8f", 0.1776, 0.4337, 0.9841], ["Ir", "8f", 0.1728, 0.2258, 0.6359], ["B", "4e", 0, 0.7889, 0.25]], "relaxed_in": "r²SCAN", "starting_structure": "a guess, made by putting other elements into another crystal's structure, and relaxing or resizing it with learned potentials"}, "values": {"unscreened_plasma_energy_of_free_electrons_eV": 3.34, "least_unscreened_plasma_energy_over_polarisations_eV": 2.07, "polarisation_of_plasmon_and_onset": "in the direction in which the crystal conducts best", "lowest_plasmon_eV": 10.93, "interband_onset_eV": null, "reflectance_percent": {"450 nm": 42, "550 nm": 44, "633 nm": 46, "650 nm": 46}, "permittivity_at_633_nm": {"ε1": -1.8, "ε2": 8.9}, "interband_ε2": {"0.5 eV": 45, "0.75 eV": 27, "1 eV": 19, "1.25 eV": 18, "1.5 eV": 17, "2 eV": 8.6, "3 eV": 8.3, "5 eV": 5.1}, "plasmonic_quality_−ε1/ε2_at_633_nm": 0.21, "colour_CIELAB": {"L*": 72, "a*": 1, "b*": 3, "C*": 3}, "sunlight_absorbed_by_an_opaque_piece_percent": 51, "daylight_through_a_10_nm_film_percent": 40, "width_of_hyperbolic_range_eV": 0.0, "absorption_of_a_small_sphere_in_water_um2_per_um3": {"400 to 700 nm": 17, "700 to 1350 nm": 7.9}, "mean_interband_ε2_from_800_to_2500_nm": 23}, "ground_state": {"method": "r²SCAN", "program": "dft", "energy_above_hull_meV_per_atom": 15, "magnetic_order": "none"}, "notes_on_the_results": {"notes": ["A reflectance is a flat surface's at normal incidence, and the colour is that of its mirror reflection in daylight. They and ε are means over polarisations. The film is free-standing, and the sunlight is AM1.5G. The sphere is far smaller than the wavelength, and a value for a range is a mean over photon energy.", "The crystal is so anisotropic that the film is calculated from the whole tensor of ε, and not from its mean. The film's value is the daylight that passes through flat grains which are much wider than the wavelength, averaged over all their orientations, for unpolarised light that falls face on. A single crystal 10 nm thick would pass 36 to 48%, depending on its orientation. A film whose grains are far smaller than its thickness would pass 40%, by Bruggeman's effective medium. We haven't tested either model of the grains against a measured film, and grains of a size between them can give a value outside both.", "The free electrons' plasma energy is 3.34 eV (4.9 at 31° from a, 2.3 at 44° from c and 2.1 along b). The plasmon is given for light polarised in the direction in which the crystal conducts best. With the transitions between bands, the lowest plasmon lies at 10.93 eV, where that polarisation's ε₁ rises through zero and ε₂, with the free electrons' part, is 1.3.", "For light polarised in the direction in which the crystal conducts best, the ε₂ of the transitions between bands is already over 1 at 0.3 eV, the lowest energy that is looked at, so no onset is given. A clear window, in which it stays under 1 just above the plasmon, is looked for only where the plasmon lies under 5 eV.", "At 633 nm, by axis, ε is −16 + 12i at 33° from a, 5.0 + 7.9i along b and 6.0 + 6.3i at 46° from c. Depending on the polarisation, the reflectance runs from 28 to 77%, a contrast of 48 points by the unrounded values.", "The absorption of a small sphere of it in water has no strong, clear peak between 0.5 and 5 eV, but rises to 82 μm² per μm³ by 5 eV. The sphere's plasmon needs ε₁ near −3.5 and a small ε₂.", "From 0.88 eV to 6.06 eV, ε₁ is negative for one polarisation and positive for another, and that is the widest of several such stretches. But to count as hyperbolic it has to be larger in size than ε₂ in both, and no such range is 0.05 eV wide. Within that stretch it comes nearest at 2.00 eV, where ε is −16 + 12i at 33° from a and 6.1 + 6.5i at 46° from c."]}, "run_times": {"this_property": ["r²SCAN single point with independent-particle optics (12 atoms, 245 k-points, 193 bands, k·p interpolation between the k-points): 70 s on 16 vCPUs (AMD EPYC)."]}}